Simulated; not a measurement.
{"formula": "InSbSe4", "space_group": "P2/m", "property": "electric field gradients and quadrupole couplings", "method": {"name": "r²SCAN+rVV10", "program": "dft", "known_error": "In our tests on 74 crystals, 83 quadrupole couplings of various elements lay typically 10% from the measured ones, and within 25% four times in five, though small ones can be far off."}, "notes": ["The gradients are for atoms at rest. Vzz is the tensor's principal value of largest size. A coupling is the size of eQVzz/h, for the isotope's tabulated quadrupole moment Q (Stone, IAEA, INDC(NDS)-0833, 2021). A site's number counts its element's sites in the structure's order.", "Spin–orbit coupling is left out, which can move the gradients at and beside In and Sb. In our tests it moved some heavy elements' by next to nothing, and Bi's in Bi₂Se₃ by over half."], "caution": "Some of these results are doubtful; see the notes after them.", "values": {"sites": {"In": {"Vzz_1e21_V_per_m2": 2.32, "asymmetry": 0.27, "isotope": "115In", "quadrupole_coupling_size_MHz": 43.3, "highest_NQR_line_MHz": 7.17}, "Sb": {"Vzz_1e21_V_per_m2": -3.34, "asymmetry": 0.08, "Vzz_axis": "towards a neighbouring Se", "isotope": "121Sb", "quadrupole_coupling_size_MHz": 43.9, "highest_NQR_line_MHz": 13.2}, "Se1": {"Vzz_1e21_V_per_m2": -22.1, "asymmetry": 0.41}, "Se2": {"Vzz_1e21_V_per_m2": 23.6, "asymmetry": 0.03}}}, "structure": {"cell": {"a": 6.118, "b": 3.83, "c": 6.658, "beta": 90.67}, "sites": [["In", "1a", 0, 0, 0], ["Sb", "1f", 0, 0.5, 0.5], ["Se", "2m", 0.2609, 0, 0.6635], ["Se", "2n", 0.2572, 0.5, 0.1775]], "relaxed_in": "r²SCAN+rVV10", "starting_structure": "a calculated one from the Alexandria database"}, "ground_state": {"method": "r²SCAN+rVV10", "program": "dft", "energy_above_hull_meV_per_atom": 67, "magnetic_order": "none"}, "notes_on_the_results": {"notes": ["By Löwdin's projections, Sb's p orbital along the axis of Vzz holds 0.87 electrons, and the two across it 0.87 each on average. These counts move charge from anions to cations, so they compare only between sites with like neighbours, and to about 0.03 electron. In our tests an imbalance of under 0.2 electron followed the gradient poorly.", "At In, Se1 and Se2, a coarser mesh of k-points may change the gradient by up to a quarter, or by 0.04 × 10²¹ V/m² where it is small."]}, "run_times": {"this_property": ["r²SCAN+rVV10 single point with electric field gradients, 2 runs (6 atoms): 10 s (1,176 k-points) and 23 s (2,520 k-points) on 16 vCPUs (AMD EPYC).", "r²SCAN+rVV10 single point (6 atoms, 560 k-points): 11 s on 16 vCPUs (AMD EPYC).", "Together these used 12 vCPU-minutes."]}}